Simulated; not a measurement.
{"formula": "Sc4Mg3Cu", "space_group": "P4/mmm", "property": "orbital make-up of the electronic states", "method": {"name": "r²SCAN, with Löwdin's projections of the states", "program": "our DFT code", "known_error": "In our tests on 61 crystals, our DFT code and VASP agreed within 0.05 eV on a centre and 1 point on a share nine times in ten, but another choice of orbitals often changes a share by 10 to 60% of itself, and typically moves a centre by 0.1 eV, or by 0.3 for an early metal's d and 0.7 for a metal's p."}, "notes": ["Our DFT code projects the states on free atoms' orbitals, made orthogonal by Löwdin's method, and our own script averages over energy, so counts and shares are approximate.", "A shell's centre is the mean energy of the middle 80% of its filled states, over all its element's atoms, and its marks are the means around their 10% and 90% points. Its count includes its share of the bonds, so a formally empty shell has one too.", "Energies are from the Fermi level, and states are counted down to −12 eV, or −17 for Sc 3d. A shell may have gaps between its marks, so its centre is a mean and needn't be a level. Weight in a distant band can pull a mark far out, and the centre too.", "Densities of states are of both spins, and are converged to about 5%, except beside narrow peaks and in dips. Those at the Fermi level are averaged over about 0.1 eV, so beside a steep edge they take in its tail.", "The rest of the states lies in shells that aren't named, such as most elements' outer s, or in no orbital, as between the atoms. Most metals' empty p shells aren't projected on, so their neighbours' counts and shares take in part of that weight.", "The d shell of Sc is wide enough to take in part of the neighbours' states, so its weight in the filled states and at the Fermi level can be too high."], "structure": {"cell": {"a": 3.255, "c": 16.517}, "sites": [["Sc", "2g", 0, 0, 0.1351], ["Sc", "2g", 0, 0, 0.4056], ["Mg", "1c", 0.5, 0.5, 0], ["Mg", "2h", 0.5, 0.5, 0.2682], ["Cu", "1d", 0.5, 0.5, 0.5]], "relaxed_in": "r²SCAN", "starting_structure": "a calculated one from the Alexandria database"}, "values": {"filled_shells": {"Sc 3d": {"electrons_per_atom": 2.0, "centre_eV": -1.21, "lower_mark_eV": -3.4, "upper_mark_eV": -0.2}, "Cu 3d": {"electrons_per_atom": 9.7, "centre_eV": -3.51, "lower_mark_eV": -3.9, "upper_mark_eV": -2.9}}, "states_at_the_fermi_level_per_eV_per_atom": 0.77, "mean_states_per_eV_per_atom_in_ranges_from_the_fermi_level": {"−1.5 to 0 eV": 0.74, "−0.3 to 0 eV": 0.8, "0 to 0.3 eV": 0.96, "0 to 1.5 eV": 1.12}, "shares_at_the_fermi_level_percent": {"Sc 3d": 73, "Cu 3d": 3, "the rest": 24}, "states_at_the_fermi_level_per_eV_per_atom_of_its_element": {"Sc 3d": 1.12, "Cu 3d": 0.16}}, "ground_state": {"method": "r²SCAN", "program": "our DFT code", "energy_above_hull_meV_per_atom": 19, "magnetic_order": "none"}, "notes_on_the_results": {"notes": ["Within 1.5 eV of the Fermi level the density of states, per eV and atom and averaged over about 0.1 eV, is highest (1.44) at +0.65 eV. Within 1.5 eV of the Fermi level it is lowest (0.49) at the lower end of that range."]}, "run_times": {"this_property": ["Our DFT code, r²SCAN single point with density of states (8 atoms, 363 k-points, 1,600-point k-mesh for the density of states): 12 s on 16 vCPUs (AMD EPYC)."]}}